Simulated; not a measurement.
{"formula": "MgGe2Br6", "space_group": "C2/m", "property": "effective masses", "method": {"name": "r²SCAN+rVV10 without spin–orbit coupling or phonons, as the bare bands' conductivity masses, averaged over each edge's carriers at 300 K", "program": "The DFT code and BoltzTraP2 26.3.1", "known_error": "In our tests against HSE06 with spin–orbit coupling, r²SCAN's mean masses were 8% off for the electrons of 12 semiconductors and 13% off for the holes of nine, which were mostly too light."}, "notes": ["A carrier's mass is the harmonic mean over directions.", "The distance to the next band is the least at one k-point, among the states within 0.1 eV of the edge.", "Coordinates of k are in the reciprocal axes of the conventional cell.", "The remaining notes are on the crystal's structure and ground state.", "The gap of a halide in r²SCAN+rVV10 is typically 25 to 35% too narrow, by our tests."], "values": {"electron_mass_mₑ": 0.52, "electron_masses_by_direction_mₑ": {"along b": 0.32, "at 25° from [101]": 0.41, "at 16° from [10−1]": 4.5}, "electron_mass_within_layers_mₑ": 0.36, "electron_density_of_states_mass_mₑ": 0.82, "effective_density_of_conduction_states_at_300_K_per_cm3": 1.9e+19, "conduction_bottom_at": "zone-boundary point k = (1, 0, −0.5)", "distance_to_the_next_conduction_band_eV": 0.31, "hole_mass_mₑ": 1.5, "hole_masses_by_direction_mₑ": {"at 28° from the normal to the ab plane": 0.87, "along b": 1.8, "at 6° from [10−1]": 2.9}, "hole_mass_within_layers_mₑ": 1.2, "hole_density_of_states_mass_mₑ": 4.6, "effective_density_of_valence_states_at_300_K_per_cm3": 2.5e+20, "valence_top_at": "near k = (0.65, 0.09, 0.37)", "distance_to_the_next_valence_band_eV": 0.01}, "structure": {"cell": {"a": 16.998, "b": 3.933, "c": 7.829, "beta": 101.75}, "sites": [["Mg", "2a", 0, 0, 0], ["Ge", "4i", 0.3347, 0, 0.6704], ["Br", "4i", 0.1594, 0, 0.0684], ["Br", "4i", 0.1603, 0, 0.5779], ["Br", "4i", 0.4991, 0, 0.7623]], "relaxed_in": "r²SCAN+rVV10", "starting_structure": "a calculated one from the Alexandria database"}, "ground_state": {"method": "r²SCAN+rVV10", "program": "dft", "energy_above_hull_meV_per_atom": 14, "magnetic_order": "none"}, "run_times": {"this_property": ["r²SCAN+rVV10 single point with band energies, 5 runs (9 atoms, 36 k-points): from 4 s (bands at 69 k-points) to 11 s (bands at 320 k-points) on 16 vCPUs, summing to 37 s.", "r²SCAN+rVV10 single point with band energies (9 atoms, 36 k-points, bands at 1 k-point): 14 s on 4 vCPUs (Intel Xeon).", "BoltzTraP2, band interpolation and Boltzmann transport (9 atoms, 4 bands, 575 irreducible k-points): 7 s on 4 vCPUs (AMD EPYC).", "Together these used 11 vCPU-minutes."]}}